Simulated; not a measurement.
{"formula": "AgInTeSe", "space_group": "I2_12_12_1", "property": "point defect", "of": {"defect": "Se vacancy"}, "method": {"name": "DD-RSH-CAM supercell at one k-point, with the atoms held where r²SCAN+rVV10 left them after a search in PBEsol, and corrected for its size", "program": "VASP 6.6.1, with our DFT code for the band gap and the permittivities, and pydefect 0.10.1 for the correction", "known_error": "Seven anion vacancies' levels were 0.2 eV from measured ones on average."}, "notes": ["Those differ slightly, which adds to the error of any difference between the runs, and can by itself fail a check.", "Charges from +2 to −2 were calculated, in a supercell of 48 atoms whose images lie 11.8 Å apart. There, at one mean-value k-point, away from Γ, VASP relaxed 13 defect structures with PBEsol, and then, with r²SCAN+rVV10, the best at each charge that the defect held. A relaxation stops, often at its first step in the second functional, once it is predicted to gain under 4 meV more in the first or 8 meV in the second, and that gain is counted. One that runs out of steps may have up to 50 meV left. The size correction (after Kumagai and Oba) uses a static permittivity taken as 10.6 to 11.0 by axis. In our DFT code's perturbation theory with r²SCAN a polar vibration is too near zero in frequency to fix the permittivity, and that vibration is taken as real and very soft. That functional gives this crystal a direct gap of only 0.49 eV, so the permittivity is a rough one, from a coarse k-mesh that avoids the points of high symmetry.", "The remaining notes are on the crystal's structure and ground state.", "r²SCAN+rVV10 puts Cu's and Ag's filled d levels too high, so such a compound's gap is typically 0.6 to 1.1 eV too narrow, and can close.", "With spin–orbit coupling a gap in r²SCAN+rVV10 is usually too narrow, so it needn't be nearer the real one than the gap without."], "caution": "Some of these results are doubtful; see the notes after them.", "structure": {"cell": {"a": 6.239, "b": 6.37, "c": 12.242}, "sites": [["Ag", "4c", 0, 0.25, 0.1101], ["In", "4c", 0, 0.25, 0.6203], ["Te", "4a", 0.7618, 0, 0.25], ["Se", "4b", 0.25, 0.9871, 0]], "relaxed_in": "r²SCAN+rVV10", "starting_structure": "a calculated one from the Materials Project"}, "values": {"host_band_gap_eV": 1.26, "stable_charges": null, "transition_levels": [{"charges": "+2/0", "above_valence_band_eV": null, "below_conduction_band_eV": null}]}, "ground_state": {"method": "r²SCAN+rVV10", "program": "our DFT code", "energy_above_hull_meV_per_atom": 11, "magnetic_order": "none"}, "notes_on_the_results": {"notes": ["VASP then ran DD-RSH-CAM on five of the defect's structures and on the perfect cell, with the atoms held. Those are the states that were stable in r²SCAN or might become so, and the hybrid hasn't tested any other charge. The valence-band top is the perfect cell's highest level, moved by r²SCAN's step from its k-point to the true top, and the gap of 1.3 eV is DD-RSH-CAM's by our DFT code. These values leave out spin–orbit coupling, which narrows the ground state's gap by 0.13 eV. DD-RSH-CAM's share of exact exchange falls from 100% at short range to 11% at long range, which is the inverse of the crystal's electronic permittivity, and is half way between at 0.4 Å.", "The study in r²SCAN has these doubts. At a charge of 0 the search missed a lower structure, that of the next charge, so its energy and levels aren't settled. That charge may be the lowest in mid-gap, so the energy there isn't settled. The hybrid ran only on its structures, so a level beside a charge of 0 isn't settled here either.", "As the Fermi level rises through the gap, the defect's charge seems to go from +2 to 0. (+2/0) isn't settled, and came out 0.41 eV above the valence-band top and 0.85 eV below the conduction-band bottom. It takes more than one electron at once, and there the charge +1 lies at most 0.41 eV higher (which is what a free hole adds to the charge of 0), so the size of any negative U isn't known. No negative state was found to be stable in the gap (though the crossing (0/−1) lies only 0.08 eV inside the conduction band).", "Counting from the valence-band top, the study from r²SCAN+rVV10's energies, in HSE06's gap of 1.0 eV, has (+2/0) at 0.16 eV; (0/−1) at 0.77 eV. That puts (+2/0) 0.79 eV and (0/−1) 0.18 eV below HSE06's conduction-band bottom. Not all of that study's levels are settled.", "At a charge of +2, its 2 nearest In (at first 2.62 Å away) move about 0.85 Å outwards, and its 2 nearest Ag (at first 2.66 Å away) move about 0.8 Å outwards. At a charge of 0, its 2 nearest In (at first 2.62 Å away) move about 0.55 Å inwards, and its 2 nearest Ag (at first 2.66 Å away) move about 0.75 Å outwards."]}, "run_times": {"this_property": ["Our DFT code, r²SCAN DFPT permittivity and Born charges with their ground state (8 atoms, 147 k-points, further k-points of its own for the field's response): 73 s on 16 vCPUs (AMD EPYC).", "Our DFT code, RPA@r²SCAN dielectric matrix at one q-point with its ground state (8 atoms, 4 k-points, 1,015 empty bands, 150 eV screening cutoff): 29 s on 16 vCPUs (AMD EPYC).", "Our DFT code, DD-RSH-CAM single point (8 atoms, 75 k-points): 98 s on 16 vCPUs (AMD EPYC).", "Our DFT code, DD-RSH-CAM's screened stand-in single point with band energies (8 atoms, 75 k-points, bands at 1 k-point): 1.9 min on 16 vCPUs (AMD EPYC).", "Our DFT code, r²SCAN single point, 2 runs (8 atoms): 9 s (36 k-points) and 19 s (147 k-points) on 4 vCPUs (AMD EPYC).", "Our DFT code, r²SCAN single point with band energies, 3 runs (8 atoms): from 8 s (75 k-points, bands at 4 k-points) to 33 s (96 k-points, bands at 95 k-points) on 4 vCPUs, summing to 52 s.", "Our DFT code, HSE06 single point with band energies (8 atoms, 75 k-points, bands at 1 k-point): 1.7 min on 16 vCPUs (AMD EPYC).", "Our DFT code, HSE06 single point (8 atoms, 75 k-points): 45 s on 16 vCPUs (AMD EPYC).", "Our DFT code, r²SCAN DFPT permittivity and Born charges with their ground state (8 atoms, 32 k-points): 5.5 min on 4 vCPUs (AMD EPYC).", "Our DFT code, r²SCAN DFPT Γ-point phonons with their ground state (8 atoms, 32 k-points): 12 min on 4 vCPUs (AMD EPYC 9R45).", "pydefect, finite-size charge corrections, 19 runs: 2 to 3 s each on 4 vCPUs, summing to 42 s.", "Its runs, timed or not, include those on the perfect crystal, and the semilocal search for the defect's structures."]}}